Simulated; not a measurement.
{"formula": "Ir2In9", "space_group": "P2_1/c", "property": "Mössbauer parameters", "of": {"nucleus": "193Ir"}, "method": {"name": "r²SCAN", "program": "dft", "known_error": "These runs use's own PAW data, which differ from the ground state's."}, "notes": ["Spin–orbit coupling is left out, which can move the gradients at and beside Ir and In. In our tests it moved some heavy elements' by next to nothing, and Bi's in Bi₂Se₃ by over half."], "structure": {"cell": {"a": 7.029, "b": 7.041, "c": 9.765, "beta": 93.33}, "sites": [["Ir", "4e", 0.2614, 0.1233, 0.8335], ["In", "2a", 0, 0, 0], ["In", "4e", 0.0932, 0.7121, 0.2294], ["In", "4e", 0.2079, 0.1121, 0.546], ["In", "4e", 0.3942, 0.6951, 0.497], ["In", "4e", 0.4051, 0.0237, 0.2701]], "relaxed_in": "r²SCAN", "starting_structure": "a guess, made by putting other elements into another crystal's structure, and relaxing or resizing it with learned potentials"}, "values": {"sites": {"Ir": {"isomer_shift_mm_per_s": -0.96, "quadrupole_splitting_mm_per_s": 0.73, "Vzz_1e21_V_per_m2": 4.52, "asymmetry": 0.56, "Vzz_axis": "at 59° to its shortest bond (to In)"}}}, "ground_state": {"method": "r²SCAN", "program": "dft", "energy_above_hull_meV_per_atom": 0, "magnetic_order": "none"}, "notes_on_the_results": {"notes": ["The parameters are for atoms at rest. Velocities are for the γ ray of 73 keV. The splitting has the sign of eQVzz, for the ground level's tabulated quadrupole moment Q of +751 mb (Stone, IAEA, INDC(NDS)-0833, 2021).", "By Löwdin's projections in the DFT code, Ir's d orbitals hold 8.21 electrons, and dxy + dx²−y² − (dxz + dyz)/2 − dz² is +0.02, with z along the axis of Vzz. These counts move charge from anions to cations, so they compare only between sites with like neighbours, and to about 0.03 electron. A positive imbalance makes Vzz more positive, but uneven p orbitals, which aren't counted, often outweigh it.", "The isomer shift is against Ir metal, from the density at the nucleus by a straight line that is fitted to the measured shifts of 7 sites. So few sites make the known error itself unsure, and five of them are complex ions, which we calculated in salts of our own choice."]}, "run_times": {"this_property": ["r²SCAN single point with electric field gradients (22 atoms, 420 k-points): 32 s on 16 vCPUs (Intel Xeon).", "r²SCAN single point with electric field gradients on a coarser k-mesh as a check (22 atoms, 200 k-points): 89 s on 4 vCPUs (Intel Xeon).", "r²SCAN single point (22 atoms, 200 k-points): 89 s on 16 vCPUs (Intel Xeon).", "Together these used 38 vCPU-minutes."]}}